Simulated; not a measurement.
{"formula": "SrPd2Sn", "space_group": "R-3m", "property": "orbital make-up of the electronic states", "method": {"name": "r²SCAN, with Löwdin's projections of the states", "program": "our DFT code", "known_error": "In our tests on 61 crystals, our DFT code and VASP agreed within 0.05 eV on a centre and 1 point on a share nine times in ten, but another choice of orbitals often changes a share by 10 to 60% of itself, and typically moves a centre by 0.1 eV, or by 0.3 for an early metal's d and 0.7 for a metal's p."}, "notes": ["Our DFT code projects the states on free atoms' orbitals, made orthogonal by Löwdin's method, and our own script averages over energy, so counts and shares are approximate.", "A shell's centre is the mean energy of the middle 80% of its filled states, over all its element's atoms, and its marks are the means around their 10% and 90% points. Its count includes its share of the bonds, so a formally empty shell has one too.", "Energies are from the Fermi level, and states are counted down to −12 eV, or −17 for Sn 5s and Sn 5p. A shell may have gaps between its marks, so its centre is a mean and needn't be a level. Weight in a distant band can pull a mark far out, and the centre too.", "Densities of states are of both spins, and are converged to about 5%, except beside narrow peaks and in dips. Those at the Fermi level are averaged over about 0.1 eV, so beside a steep edge they take in its tail.", "The rest of the states lies in shells that aren't named, such as most elements' outer s, or in no orbital, as between the atoms. Most metals' empty p shells aren't projected on, so their neighbours' counts and shares take in part of that weight.", "The empty d shell of Sr is projected on for the shares, and not for the counts.", "The d shell of Sr is wide enough to take in part of the neighbours' states, so its weight at the Fermi level can be too high.", "These states are calculated without spin–orbit coupling, which would split Sn 5p."], "caution": "The crystal's structure or ground state is in some doubt; see the notes after the results.", "values": {"filled_shells": {"Pd 4d": {"electrons_per_atom": 9.5, "centre_eV": -3.0, "lower_mark_eV": -4.4, "upper_mark_eV": -1.8}, "Sn 5s": {"electrons_per_atom": 1.5, "centre_eV": -7.81, "lower_mark_eV": -8.8, "upper_mark_eV": -2.4}, "Sn 5p": {"electrons_per_atom": 3.1, "centre_eV": -2.78, "lower_mark_eV": -5.0, "upper_mark_eV": -0.4}}, "states_at_the_fermi_level_per_eV_per_atom": 0.5, "mean_states_per_eV_per_atom_in_ranges_from_the_fermi_level": {"−1.5 to 0 eV": 0.41, "−0.3 to 0 eV": 0.5, "0 to 0.3 eV": 0.5, "0 to 1.5 eV": 0.39}, "shares_at_the_fermi_level_percent": {"Sn 5p": 40, "Pd 4d": 27, "Sr 4d": 16, "Sn 5s": 2, "the rest": 16}, "states_at_the_fermi_level_per_eV_per_atom_of_its_element": {"Sr 4d": 0.32, "Pd 4d": 0.27, "Sn 5s": 0.036, "Sn 5p": 0.8}}, "structure": {"cell": {"a": 4.605, "c": 15.717}, "sites": [["Sr", "3a", 0, 0, 0], ["Pd", "6c", 0, 0, 0.1972], ["Sn", "3b", 0, 0, 0.5]], "relaxed_in": "r²SCAN", "starting_structure": "a calculated one from the Alexandria database"}, "ground_state": {"method": "r²SCAN", "program": "our DFT code", "energy_above_hull_meV_per_atom": 11, "magnetic_order": "none"}, "notes_on_the_results": {"notes": ["Within 1.5 eV of the Fermi level the density of states, per eV and atom and averaged over about 0.1 eV, is highest (0.60) at the upper end of that range. Within 1.5 eV of the Fermi level it is lowest (0.25) at +0.85 eV.", "The remaining notes are on the crystal's structure and ground state.", "The crystal lies 11 meV per atom above another structure of this formula, one from Alexandria in space group Pnma."]}, "run_times": {"this_property": ["Our DFT code, r²SCAN single point with density of states, 2 runs (4 atoms, 9×9×9 k-mesh, 17×17×17 k-mesh for the density of states): 23 to 27 s each on 4 vCPUs (AMD EPYC).", "Of these, the runs added for the analysis of the shells (methods run: r²SCAN) used 92 vCPU-seconds.", "Of these, the runs added for the analysis of the Fermi level (methods run: r²SCAN) used 1.8 vCPU-minutes.", "A calculation may also rest on runs that weren't added for it."]}}